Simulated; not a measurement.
{"title": "Next cycle's ligand exchange, on β-Si₃N₄(0001) with 6.0 NH₂ and 6.0 NH per nm²: first AlMe₃ monomer binds at N–H and loses Me as CH₄; then NH₃ replaces the grafted group's Me with NH₂, releasing CH₄ (twice); and in this step TiCl₄ binds at the grafted group's N–H and loses Cl as HCl", "sort": "next cycle's ligand exchange", "process": "Steps of this sort occur in a precursor's half-cycle of atomic layer deposition. These molecules and this surface are one of many combinations that were calculated for comparison, and need not be a working process.", "equation": "Al–N–H* + TiCl₄ → Al–N–TiCl₃* + HCl", "notation": "A star marks what is bound to the surface. The atoms before a grafted atom count the surface's hydrogens that its ligands have taken, and it may be bonded to more. Me is methyl.", "surface": "β-Si₃N₄(0001) with 6.0 NH₂ and 6.0 NH per nm², carrying the product of N–H* + AlMe₃ → N–AlMe₂* + CH₄, and then of N–AlMe₂* + NH₃ → N–AlMe(NH₂)* + CH₄, and then of N–AlMe(NH₂)* + NH₃ → N–Al(NH₂)₂* + CH₄. Its Al atom is bonded to one N and two NH₂ of the face's own", "molecules": ["AlMe₃, trimethylaluminium (TMA)", "NH₃, ammonia", "TiCl₄, titanium tetrachloride", "HCl, hydrogen chloride"], "series": [{"series": "on β-Si₃N₄(0001) with 6.0 NH₂ and 6.0 NH per nm²: first AlMe₃ monomer binds at N–H and loses Me as CH₄; then NH₃ replaces the grafted group's Me with NH₂, releasing CH₄ (twice); and in this step TiL₄ binds at the grafted group's N–H and loses L as HL", "what_changes": "the ligand L", "here": "Cl"}, {"series": "on β-Si₃N₄(0001) with 6.0 NH₂ and 6.0 NH per nm², at a grafted M–NH₂: TiCl₄ binds at N–H and loses Cl as HCl", "what_changes": "the hydroxide or amide that is grafted beneath", "here": "Al(NH₂)₂"}], "method": {"slab": "The slab was cut from the bulk crystal, with five atomic planes. Its lowest layers are held at the bulk's places, and their cut bonds are capped with H. Its top was annealed with the learned potential PET-MAD-S 1.6, and r²SCAN+rVV10 then chose among several forms. The cell has r²SCAN+rVV10's own lattice constants. The crystal's own narrow channels run straight through the slab, to its held back. For this record DFT relaxed all but the 60 held atoms of the slab's 165 (AlSi₄₅N₇₁H₄₈), in a periodic cell of 13.16 by 13.16 Å at 120° (1.50 nm²) that is 27.5 Å high. Any DFT that went into making the slab beforehand, as for its lattice constants, was done in our DFT code, another plane-wave PAW code.", "dft": "Plane-wave PAW DFT in VASP 6.6.1, with a cutoff of 500 eV, the Γ point alone, Gaussian smearing of 0.01 eV and a dipole correction. Each gas is one molecule in a box, at the same cutoff. The PAW datasets are VASP's Al, Cl_h, H_GW, N_GW_new, Si and Ti_sv_GW, whose projectors are applied in real space on slabs. Structures were converged on r²SCAN+rVV10's own forces, to 0.03 eV/Å unless a doubt says otherwise, by our optimiser, in which a learned potential only chooses the next point. Each energy is then a single point from a fresh start, with its total moment held at a whole number. Where a closed shell on a slab had orbitals that polarise easily, or a narrow gap, a start with opposed moments was tried too, and a triplet if that won, if the gap was narrow or, in r²SCAN+rVV10, if one atom had filled and empty levels close together. A molecule with a small gap was tried at other total moments. Other methods began from r²SCAN+rVV10's moments, and on a slab kept an open shell's total. The lowest state is given, and that search can miss a lower one. The values in HSE06-D3(BJ), rev-vdW-DF2 and RPBE are such single points on r²SCAN+rVV10's structures, and not those methods' own minima or saddles. RPBE has no dispersion term, so can put a state that dispersion binds, as it does a large adsorbed molecule, far too high. Short launches in RPBE start each run, seed its spins, and print the charges of r²SCAN+rVV10's orbitals, which they then hold still. Their energies and forces, of which VASP can warn, aren't used.", "search": "Paths were searched with the potential PET-MAD (PET-MAD-S 1.6, learned from r²SCAN without spin), with D3(BJ) added. From 14 choices of reacting atoms it relaxed 215 poses with the bonds half made, tried to climb from 32 of them to saddles, and drove the bonds from 20 other starts, and found 31 paths, repeats included. The choices were of these sorts: at an NH₂ bonded to one Al, with that group's own hydrogen; at an NH₂ bonded to one Al, with the proton brought to an NH₂ bonded to one Si; at an NH₂ bonded to one Al, with the proton brought to an NH bonded to two Si; at an NH₂ bonded to one Al, with the proton brought to an NH₂ bonded to one Al. A second learned potential made 166 further searches for saddles and relaxed 200 poses of the adsorbed gas. 9 of the lowest paths were then tried in DFT. The record gives one that runs downhill from the gas if there is one, and otherwise the lowest, preferring those without side reactions. Each saddle has a negative curvature in DFT, and was followed down on both sides. A lower path, or another reaction altogether, may exist. Any barrier between the gas and the path's start wasn't searched for in DFT.", "zero_point_terms": "They are harmonic, from the vibrations of 13 atoms at and around the reacting bonds, with all the others held. Each is for r²SCAN+rVV10's own states, and needn't suit a method whose value is between others. DFT's are from central differences of 0.03 Å, which soften the turning of an X–H, so that a free H₂'s or HF's reads up to about 200i cm⁻¹. "}, "known_errors": ["This sort of step missed our check against measurements. Against 4 measured apparent activation energies, of silanes with silica's OH and of water with Al–CH₃, with zero-point terms added, r²SCAN+rVV10 was off by 0.27 eV on average (31% of their mean size), and too low in 2. On the same structures the error was 0.26 eV (30%) in HSE06-D3(BJ), 0.28 eV (33%) in rev-vdW-DF2, 0.48 eV (56%) in RPBE. Of 5 differences over 0.3 eV between those cases, r²SCAN+rVV10 had the right sign in 3, and was off by 0.45 eV (55%) on average. One reference was measured in supercritical CO₂, and one is our slope through two measured rates. No barrier of a metal precursor, or on a nitride, was checked. As a rough test of energies, one molecule's ligand exchanges in r²SCAN+rVV10 released this share of a whole cycle's measured heat, which includes the film's condensation: 72% for Al₂O₃. These checks, and any counts of repeated searches, are from calculations in our DFT code, another code. On our DFT code's structures for 81 cases, VASP's barriers and energies differed from that code's by a mean 0.016 eV in r²SCAN+rVV10 (1.4% of their mean size), by 0.009 eV or less in HSE06-D3(BJ) and RPBE (under 1%), and by 0.031 eV in rev-vdW-DF2 (3%). In the 38 quickest of 64 cases that were repeated whole, r²SCAN+rVV10's values differed by a median 0.013 eV (1%). But three of those searches ended with another path or site, and had values up to fourfold, or 1.5 eV, apart.", "In 97 random steps of this kind, searched with one potential, a second search with twice the tries found a path more than 0.1 eV lower, or one with no barrier, in 16, where barriers averaged 0.9 eV. Three slower ones hadn't ended, and neither search can find a mechanism that wasn't among its routes.", "In our DFT code, a finer k-mesh moved barriers and reaction energies by under 0.01 eV on average (under 1%), and by 0.17 eV at most.", "Energies are electronic ones, extrapolated to no smearing, with no zero-point, thermal or entropy terms and no spin–orbit coupling. They hold for this slab and coverage, and the slab's size wasn't varied for this case."], "reacting_bonds": {"site_and_mechanism": "at an NH₂ bonded to one Al, with the proton brought to an NH₂ bonded to one Si", "bonds_to_form": ["Ti166–N158"], "bonds_to_break": ["N158–H161", "Ti166–Cl167"], "pairs_that_the_search_drew_together": ["H161–Cl167", "H161–N141"]}, "outcome": "Two saddles were found on the path. The path's largest rise is from the path's start to the products apart.", "values": [{"quantity": "barrier", "definition": "The energy of saddle 1 less that of the path's start. It's the path's largest rise from a minimum to a later saddle.", "eV": {"r²SCAN+rVV10": 1.14, "HSE06-D3(BJ)": 1.09, "rev-vdW-DF2": 1.13, "RPBE": 1.44}, "agreement": "The slab's 3 methods with dispersion span 0.05 eV, or 4% of r²SCAN+rVV10's value.", "zero_point_term_to_add_eV": {"r²SCAN+rVV10": -0.01}}, {"quantity": "saddle's energy from the gas", "definition": "The energy of saddle 1 less that of the reactants apart. It's negative where the saddle lies below the gas's level.", "eV": {"r²SCAN+rVV10": -0.98, "HSE06-D3(BJ)": -1.2, "rev-vdW-DF2": -0.78, "RPBE": 0.56}, "agreement": "The slab's 3 methods with dispersion agree on the sign, and span 0.42 eV, or 43% of r²SCAN+rVV10's value. RPBE, without dispersion, has the opposite sign to r²SCAN+rVV10.", "zero_point_term_to_add_eV": {"r²SCAN+rVV10": 0.05}}, {"quantity": "reverse barrier", "definition": "The energy of saddle 1 less that of the path's end. It's the largest such rise on the way back from the path's end.", "eV": {"r²SCAN+rVV10": 0.24, "HSE06-D3(BJ)": 0.25, "rev-vdW-DF2": 0.31, "RPBE": 0.51}, "agreement": "The slab's 3 methods with dispersion span 0.07 eV, or 29% of r²SCAN+rVV10's value.", "zero_point_term_to_add_eV": {"r²SCAN+rVV10": 0.04}}, {"quantity": "largest rise", "definition": "Each method's own largest rise from one state to a later one, between the reactants and the products, among the states that it calculated. In r²SCAN+rVV10 it's from the path's start to the products apart.", "eV": {"r²SCAN+rVV10": 1.27, "HSE06-D3(BJ)": 1.16, "rev-vdW-DF2": 1.17, "RPBE": 1.44}, "agreement": "The slab's 3 methods with dispersion span 0.11 eV, or 9% of r²SCAN+rVV10's value.", "zero_point_term_to_add_eV": {"r²SCAN+rVV10": -0.19}}, {"quantity": "adsorption energy", "definition": "The energy of the path's start less that of the reactants apart. It's negative where the gas binds, before it reacts. Only places near the reacting sites were searched.", "eV": {"r²SCAN+rVV10": -2.13, "HSE06-D3(BJ)": -2.29, "rev-vdW-DF2": -1.91, "RPBE": -0.88}, "agreement": "The slab's 3 methods with dispersion agree on the sign, and span 0.38 eV, or 18% of r²SCAN+rVV10's value. RPBE, without dispersion, has the same sign as r²SCAN+rVV10.", "zero_point_term_to_add_eV": {"r²SCAN+rVV10": 0.06}}, {"quantity": "reaction energy", "definition": "The energy of the products apart less that of the reactants apart. It's negative where the step releases energy. The surface after was relaxed from this path's end, and may not be in its lowest form.", "eV": {"r²SCAN+rVV10": -0.86, "HSE06-D3(BJ)": -1.13, "rev-vdW-DF2": -0.74, "RPBE": -0.13}, "agreement": "The slab's 3 methods with dispersion agree on the sign, and span 0.39 eV, or 45% of r²SCAN+rVV10's value. RPBE, without dispersion, has the same sign as r²SCAN+rVV10.", "zero_point_term_to_add_eV": {"r²SCAN+rVV10": -0.14}}, {"quantity": "reaction energy before anything leaves", "definition": "The energy of the path's end less that of the reactants apart. At the path's end the acid is a salt, with its proton on N141, 1.9 Å from the halide.", "eV": {"r²SCAN+rVV10": -1.22, "HSE06-D3(BJ)": -1.45, "rev-vdW-DF2": -1.09, "RPBE": 0.05}, "agreement": "The slab's 3 methods with dispersion agree on the sign, and span 0.36 eV, or 30% of r²SCAN+rVV10's value. RPBE, without dispersion, has the opposite sign to r²SCAN+rVV10.", "zero_point_term_to_add_eV": {"r²SCAN+rVV10": 0.01}}, {"quantity": "desorption energy of what leaves", "definition": "The energy of the products apart less that of the path's end. It includes the surface's relaxation afterwards, and no barrier to it was searched for. At the path's end the acid is a salt, with its proton on N141, 1.9 Å from the halide.", "eV": {"HSE06-D3(BJ)": 0.33, "rev-vdW-DF2": 0.35, "RPBE": -0.18}, "zero_point_term_to_add_eV": {"r²SCAN+rVV10": -0.14}}], "rate_constants": {"about": "log₁₀ of rates in s⁻¹ over one saddle at one site, by harmonic transition-state theory. Each takes its method's energies, and r²SCAN+rVV10's quantum vibrations of the atoms that the zero-point terms cover, with those under 50 cm⁻¹ raised to that. The spread is that of the methods with dispersion. It isn't the whole error, since tunnelling, other paths, anharmonic motion and the other atoms' entropy are left out. None is given where a barrier is too low for the theory, or from a molecule that the method binds by under 3kT. They haven't been checked against measurements, and aren't rates of growth or etching.", "tables": [{"of": "From the path's start over saddle 1. The molecule can desorb instead, so this doesn't rank gases by how readily they react. The products lie above this saddle, so the whole step can be far slower.", "rates": [{"celsius": 100, "log10_per_second": {"r²SCAN+rVV10": -2.7, "HSE06-D3(BJ)": -2.0, "rev-vdW-DF2": -2.6, "RPBE": -6.8}, "spread_in_decades": 0.7}, {"celsius": 200, "log10_per_second": {"r²SCAN+rVV10": 0.6, "HSE06-D3(BJ)": 1.1, "rev-vdW-DF2": 0.7, "RPBE": -2.6}, "spread_in_decades": 0.5}, {"celsius": 300, "log10_per_second": {"r²SCAN+rVV10": 2.7, "HSE06-D3(BJ)": 3.2, "rev-vdW-DF2": 2.8, "RPBE": 0.0}, "spread_in_decades": 0.5}, {"celsius": 400, "log10_per_second": {"r²SCAN+rVV10": 4.2, "HSE06-D3(BJ)": 4.6, "rev-vdW-DF2": 4.2, "RPBE": 1.9}, "spread_in_decades": 0.4}]}, {"of": "Backwards from the path's end over saddle 1. The molecule can desorb instead, so this doesn't rank gases by how readily they react.", "rates": [{"celsius": 100, "log10_per_second": {"r²SCAN+rVV10": 8.7, "HSE06-D3(BJ)": 8.5, "rev-vdW-DF2": 7.7, "RPBE": null}, "spread_in_decades": 1.0}, {"celsius": 200, "log10_per_second": {"r²SCAN+rVV10": 9.5, "HSE06-D3(BJ)": 9.4, "rev-vdW-DF2": 8.8, "RPBE": null}, "spread_in_decades": 0.7}, {"celsius": 300, "log10_per_second": {"r²SCAN+rVV10": 10.1, "HSE06-D3(BJ)": 10.0, "rev-vdW-DF2": 9.5, "RPBE": null}, "spread_in_decades": 0.6}, {"celsius": 400, "log10_per_second": {"r²SCAN+rVV10": 10.5, "HSE06-D3(BJ)": 10.5, "rev-vdW-DF2": 10.0, "RPBE": null}, "spread_in_decades": 0.5}]}]}, "notes": ["A separate search over sites and conformers found no product of this equation alone that lies more than 0.05 eV below this path's.", "HSE06-D3(BJ)'s exact exchange is on VASP's coarser grid (PRECFOCK = Fast). "], "states": {"about": "All of these are r²SCAN+rVV10's, unless a key names another method. An atom's number is its place in the cell, and a bonded neighbour is any atom within about 1.3 times the sum of the covalent radii, which at a saddle can be a mere contact. Energies count from the surface before the step, with any arriving gas far away. An imaginary wavenumber is from DFT's curvature along a direction that the optimiser's model gave, so its size is roughly a lower limit. Stiff vibrations are the harmonic ones above 1300 cm⁻¹, of the atoms around the reacting bonds alone. A slab's gap and edges are those of the whole thin slab at its k-points, surface states and underside included, so they aren't the material's own. Where a molecule has no bound empty level, its LUMO is a state of its box. The dipole is the whole cell's, and is positive where its positive end is on top. Bader's charges are from VASP's smooth valence density, in basins that critic2 found, and in tests lay up to 0.23 e from those of our DFT code (about 6% of Si's, and 10% of H's). ", "in_order": [{"state": "the surface before the step", "is": "a minimum", "lengths_Å": {"N158–H161": 1.02, "H161–N141": 3.13}, "stiff_vibrations_per_cm": [1573, 1628, 3325, 3444, 3508, 3515], "bonded_neighbours_Å": {"N141": "H146 1.02, H159 1.02, Si88 1.71", "N158": "H160 1.02, H161 1.02, Al157 1.86", "H161": "N158 1.02"}, "bader_charges_e": {"N141": -1.7, "N158": -1.51, "H161": 0.37}, "gap_eV": {"r²SCAN+rVV10": 3.64, "HSE06-D3(BJ)": 4.17}, "band_edges_from_the_vacuum_eV": {"r²SCAN+rVV10": {"highest_filled": -4.44, "lowest_empty": -0.8}, "HSE06-D3(BJ)": {"highest_filled": -5.02, "lowest_empty": -0.85}}, "dipole_e_Å": 0.59}, {"state": "the arriving gas", "is": "a molecule of TiCl₄", "lengths_Å": {"Ti166–Cl167": 2.17}, "bonded_neighbours_Å": {"Ti166": "Cl170 2.17, Cl169 2.17, Cl167 2.17, Cl168 2.17", "Cl167": "Ti166 2.17"}, "bader_charges_e": {"Ti166": 2.01, "Cl167": -0.5}, "homo_lumo_gap_eV": {"r²SCAN+rVV10": 4.08, "HSE06-D3(BJ)": 5.12}}, {"state": "the path's start", "is": "a minimum", "energy_eV": -2.13, "lengths_Å": {"Ti166–N158": 2.21, "N158–H161": 1.02, "Ti166–Cl167": 2.32, "H161–Cl167": 3.96, "H161–N141": 2.78}, "stiff_vibrations_per_cm": [1536, 1564, 3447, 3485, 3510, 3572], "bonded_neighbours_Å": {"N141": "H146 1.01, H159 1.01, Si88 1.72", "N158": "H160 1.02, H161 1.02, Al157 1.88, Ti166 2.21", "H161": "N158 1.02", "Ti166": "N158 2.21, N162 2.24, Cl170 2.23, Cl169 2.26, Cl167 2.32, Cl168 2.38", "Cl167": "Ti166 2.32"}, "bader_charges_e": {"N141": -1.65, "N158": -1.58, "H161": 0.42, "Ti166": 2.11, "Cl167": -0.63, "sum over the atoms from the gas": -0.32}, "gap_eV": {"r²SCAN+rVV10": 1.95, "HSE06-D3(BJ)": 3.06}, "dipole_e_Å": -1.01, "other_bonds_since_the_reactants": "N162–Ti166 formed"}, {"state": "saddle 1", "is": "a saddle", "energy_eV": -0.98, "lengths_Å": {"Ti166–N158": 1.95, "N158–H161": 2.0, "Ti166–Cl167": 2.48, "H161–Cl167": 2.64, "H161–N141": 1.03}, "angles_deg": {"H161–N158–Ti166": 90, "Cl167–Ti166–N158": 81}, "imaginary_wavenumber_per_cm": 275, "stiff_vibrations_per_cm": [1408, 1568, 1579, 3288, 3326, 3451, 3527], "bonded_neighbours_Å": {"N141": "H159 1.02, H146 1.03, H161 1.03, Si88 1.82", "N158": "H160 1.01, Al157 1.83, Ti166 1.95", "H161": "N141 1.03", "Ti166": "N158 1.95, N162 2.36, Cl170 2.28, Cl169 2.32, Cl168 2.38, Cl167 2.48", "Cl167": "Ti166 2.48"}, "bader_charges_e": {"N141": -1.54, "N158": -1.62, "H161": 0.53, "Ti166": 2.1, "Cl167": -0.7}, "gap_eV": {"r²SCAN+rVV10": 2.44, "HSE06-D3(BJ)": 3.6}, "dipole_e_Å": -1.25, "other_bonds_since_the_reactants": "N162–Ti166 formed"}, {"state": "intermediate 1", "is": "a minimum", "energy_eV": -1.06, "lengths_Å": {"Ti166–N158": 1.93, "N158–H161": 2.5, "Ti166–Cl167": 2.57, "H161–Cl167": 2.16, "H161–N141": 1.05}, "other_bonds_since_the_reactants": "N162–Ti166 formed"}, {"state": "saddle 2", "is": "a saddle", "energy_eV": -1.03, "lengths_Å": {"Ti166–N158": 1.91, "N158–H161": 2.63, "Ti166–Cl167": 2.95, "H161–Cl167": 2.06, "H161–N141": 1.06}, "angles_deg": {"H161–N158–Ti166": 92, "Cl167–Ti166–N158": 72}, "stiff_vibrations_per_cm": [1409, 1590, 1628, 2818, 3331, 3425, 3475], "bonded_neighbours_Å": {"N141": "H159 1.02, H146 1.03, H161 1.06, Si88 1.83", "N158": "H160 1.02, Al157 1.84, Ti166 1.91", "H161": "N141 1.06", "Ti166": "N158 1.91, N162 2.37, Cl170 2.25, Cl169 2.30, Cl168 2.31, Cl167 2.95", "Cl167": "Ti166 2.95"}, "bader_charges_e": {"N141": -1.55, "N158": -1.62, "H161": 0.52, "Ti166": 2.07, "Cl167": -0.74}, "gap_eV": {"r²SCAN+rVV10": 2.34, "HSE06-D3(BJ)": 3.48}, "dipole_e_Å": -1.11, "other_bonds_since_the_reactants": "N162–Ti166 formed"}, {"state": "the path's end", "is": "a minimum", "energy_eV": -1.22, "lengths_Å": {"Ti166–N158": 1.91, "N158–H161": 3.04, "Ti166–Cl167": 4.4, "H161–Cl167": 1.87, "H161–N141": 1.09}, "stiff_vibrations_per_cm": [1447, 1534, 1644, 2292, 2934, 3313, 3473], "bonded_neighbours_Å": {"N141": "H159 1.02, H146 1.05, H161 1.09, Si88 1.80", "N158": "H160 1.03, Al157 1.88, Ti166 1.91", "H161": "N141 1.09", "Ti166": "N158 1.91, N162 2.28, Cl170 2.20, Cl169 2.27, Cl168 2.31", "Cl167": "none"}, "bader_charges_e": {"N141": -1.61, "N158": -1.6, "H161": 0.53, "Ti166": 2.05, "Cl167": -0.77}, "gap_eV": {"r²SCAN+rVV10": 2.08, "HSE06-D3(BJ)": 3.19}, "dipole_e_Å": -1.01, "other_bonds_since_the_reactants": "N162–Ti166 formed"}, {"state": "the surface after the step", "is": "a minimum", "lengths_Å": {"Ti166–N158": 1.81}, "stiff_vibrations_per_cm": [1545, 2936, 3473, 3555], "bonded_neighbours_Å": {"N141": "H159 1.01, H146 1.02, Si88 1.73", "N158": "H160 1.04, Ti166 1.81, Al157 1.85", "Ti166": "N158 1.81, N162 2.25, Cl169 2.27, Cl170 2.30, Cl168 2.31"}, "bader_charges_e": {"N141": -1.65, "N158": -1.62, "Ti166": 2.04}, "gap_eV": {"r²SCAN+rVV10": 2.39, "HSE06-D3(BJ)": 3.53}, "band_edges_from_the_vacuum_eV": {"r²SCAN+rVV10": {"highest_filled": -5.98, "lowest_empty": -3.59}, "HSE06-D3(BJ)": {"highest_filled": -6.59, "lowest_empty": -3.06}}, "dipole_e_Å": -0.69, "other_bonds_since_the_reactants": "N162–Ti166 formed"}, {"state": "the leaving gas", "is": "a molecule of HCl", "lengths_Å": {"H161–Cl167": 1.28}, "stiff_vibrations_per_cm": [2973], "bonded_neighbours_Å": {"H161": "Cl167 1.28", "Cl167": "H161 1.28"}, "bader_charges_e": {"H161": 0.28, "Cl167": -0.28}, "homo_lumo_gap_eV": {"r²SCAN+rVV10": 7.8, "HSE06-D3(BJ)": 8.31}}]}, "structures": {"about": "Positions in Å of the reacting groups and the atoms that hold them, with the vacuum along +z. The slab is periodic in its plane, so two bonded atoms may be printed a cell apart. The minima and saddles are r²SCAN+rVV10's.", "the path's start": "Si88 3.89 3.97 13.00; N141 4.36 4.76 14.47; H146 5.35 4.82 14.66; Al157 4.47 9.12 14.57; N158 4.64 7.45 15.41; H159 3.89 4.39 15.29; H160 4.04 6.64 15.26; H161 5.58 7.05 15.47; N162 4.42 9.94 16.29; Ti166 4.49 8.06 17.52; Cl167 2.18 7.97 17.28; Cl168 6.86 8.26 17.39; Cl169 4.64 5.88 18.10; Cl170 4.42 9.28 19.39", "saddle 1": "Si88 3.85 3.95 12.92; N141 4.58 4.55 14.48; H146 5.58 4.71 14.35; Al157 4.79 9.15 14.57; N158 4.74 7.35 14.93; H159 4.47 3.85 15.22; H160 3.94 7.00 14.43; H161 4.24 5.42 14.91; N162 4.59 9.62 16.36; Ti166 4.71 7.32 16.88; Cl167 2.40 6.52 16.46; Cl168 7.02 7.84 17.19; Cl169 5.30 5.14 17.39; Cl170 3.94 8.07 18.89", "saddle 2": "Si88 3.85 3.95 12.94; N141 4.44 4.57 14.56; H146 5.20 5.26 14.52; Al157 4.67 9.13 14.57; N158 4.78 7.37 15.07; H159 4.81 3.78 15.09; H160 3.91 6.84 15.01; H161 3.69 4.98 15.17; N162 4.63 9.71 16.35; Ti166 4.98 7.44 16.96; Cl167 2.43 6.08 16.38; Cl168 7.13 8.18 17.37; Cl169 5.66 5.29 17.40; Cl170 3.77 8.02 18.77", "the path's end": "Si88 3.89 3.96 12.94; N141 4.53 4.61 14.50; H146 4.61 5.65 14.64; Al157 4.40 9.03 14.53; N158 4.43 7.30 15.25; H159 5.47 4.26 14.68; H160 3.55 6.85 15.56; H161 3.86 4.32 15.31; N162 4.59 9.74 16.28; Ti166 5.17 7.64 16.97; Cl167 2.48 4.19 16.57; Cl168 7.14 8.71 17.54; Cl169 6.18 5.61 17.19; Cl170 3.58 7.61 18.48"}, "run_times": ["search for the lowest product with the learned potential PET-MAD and D3(BJ), 4 runs (170 to 172 atoms): 489 to 939 s each on 16 vCPUs (AMD EPYC, Intel Xeon).", "first guesses at the step's saddles with the learned potential PET-MAD and D3(BJ), 4 runs (170 to 172 atoms): 481 to 975 s each on 16 vCPUs (AMD EPYC, Intel Xeon).", "relaxations with a learned potential, and not DFT, 5 runs (165 to 170 atoms): 35 to 61 s each on one shared H100.", "checks of the proposed structures with the learned potential PET-MAD and D3(BJ), 5 runs (170 to 172 atoms): 61 to 588 s each on 8 vCPUs (AMD EPYC, Intel Xeon).", "r²SCAN+rVV10 relaxation in VASP, with the learned potential PET-MAD choosing the steps (159 atoms): 1,488 s on 16 vCPUs (AMD EPYC).", "r²SCAN+rVV10 single point in VASP, after a rough start in RPBE, 28 runs (159 to 170 atoms): 253 to 4,102 s each on 32 vCPUs (AMD EPYC, Intel Xeon).", "r²SCAN+rVV10 relaxation of a molecule in VASP, with the learned potential PET-MAD choosing the steps, 4 runs (2 to 13 atoms): 64 to 1,055 s each on 8 vCPUs (AMD EPYC).", "r²SCAN+rVV10 single point of a molecule in VASP, after a rough start in RPBE, 4 runs (2 to 13 atoms): 120 to 210 s each on 8 vCPUs (AMD EPYC).", "r²SCAN+rVV10 relaxation in VASP, with the learned potential PET-MAD choosing the steps, 22 runs (165 to 170 atoms): 333 to 3,885 s each on 32 vCPUs (AMD EPYC, Intel Xeon).", "search for the step's paths with the learned potential PET-MAD and D3(BJ) (170 atoms): 9,628 s on 16 vCPUs (AMD EPYC).", "searches for saddles and their ends with a learned potential, and not DFT, 3 runs (170 atoms): 13 to 226 s each on one shared H100.", "turning groups about their bonds, with no energies: 4 s on 4 vCPUs (AMD EPYC).", "r²SCAN+rVV10 search for saddles and their ends in VASP, with the learned potential PET-MAD choosing the steps (170 atoms): 26,516 s on 32 vCPUs (AMD EPYC).", "rev-vdW-DF2 single point of a molecule in VASP, after a rough start in RPBE, 2 runs (2 to 5 atoms): 39 to 841 s each on 8 vCPUs (AMD EPYC, Intel Xeon).", "RPBE single point of a molecule in VASP, after a rough start in RPBE, 2 runs (2 to 5 atoms): 14 to 155 s each on 8 vCPUs (AMD EPYC, Intel Xeon).", "HSE06-D3(BJ) single point of a molecule in VASP, after a rough start in RPBE, 2 runs (2 to 5 atoms): 15 to 67 s each on 8 vCPUs (AMD EPYC, Intel Xeon).", "rev-vdW-DF2 single point in VASP, after a rough start in RPBE, 6 runs (165 to 170 atoms): 337 to 1,000 s each on 16 vCPUs (AMD EPYC, Intel Xeon).", "RPBE single point in VASP, after a rough start in RPBE, 6 runs (165 to 170 atoms): 212 to 998 s each on 16 vCPUs (AMD EPYC, Intel Xeon).", "HSE06-D3(BJ) single point in VASP, after a rough start in RPBE, 6 runs (165 to 170 atoms): 886 to 7,149 s each on 32 vCPUs (AMD EPYC, Intel Xeon).", "r²SCAN+rVV10 force constants by finite differences in VASP, 6 runs (165 to 170 atoms): 4,920 to 13,974 s each on 32 vCPUs (AMD EPYC, Intel Xeon).", "r²SCAN+rVV10 force constants by finite differences in VASP, 2 runs (2 to 5 atoms): 267 to 1,065 s each on 8 vCPUs (Intel Xeon)."]}